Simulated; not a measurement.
{"series": "W adatoms at steps of Re", "what_changes": "the step", "about": "These values are gathered from the members' own records, and the series may have further members that aren't given here. A pair of members is compared in the methods that have both. The methods disagree on it if two put it in opposite orders, each by more than any stated margin, and it's otherwise too close to tell if one is within that margin. Signs are counted likewise. A percentage is null where the mean size is within the margin. Agreement between methods doesn't show that they're right.", "quantities": [{"quantity": "barrier for hopping along the step's foot, in eV", "methods_and_checks": ["Plane-wave PAW in the DFT code. Sites and paths were searched on a learned potential that was corrected to each member's first method, and were converged in every semilocal one, while any hybrid's values are single points. The steps lie only four to six rows apart, and wider terraces weren't tried. That, the slab's thinness and its k-mesh can each move a small value by a large part of itself. A barrier for hopping is the highest saddle on the lowest route that was found from the adatom's lowest site to a copy of it, less that site's energy. Against 5 measured barriers along steps, r²SCAN+rVV10's median error is 35% (0.27 eV), and against 10 measured Ehrlich–Schwoebel barriers it is 0.15 eV (120% of their mean size), with 0.68 eV the worst. PBEsol's are 39% and 136%, and RPBE's 30% and 98%. Always guessing the median measured value would err by 18% and 0.05 eV (44%), so both miss our marks. It was noticed afterwards that one measured descent probably counts from a trap at the step's brink. Counted so, r²SCAN+rVV10's median error falls to 0.10 eV (85%), which still misses. Real steps have kinks, at which descent can be easier."], "members": [{"member": "a B step (with a triangular microfacet) of Re(0001)", "r²SCAN+rVV10": 0.465, "PBEsol": 0.454, "RPBE": 0.426}, {"member": "an A step (with a square microfacet) of Re(0001)", "r²SCAN+rVV10": 0.846, "PBEsol": 0.889, "RPBE": 0.841}], "agreement": {"margin": 0.02, "all methods": {"on_each_member's_sign": {"agree": 2, "disagree": 0}, "on_each_pair's_order": {"agree": 1, "disagree": 0}}, "PBEsol against r²SCAN+rVV10": {"on_each_member's_sign": {"agree": 2, "disagree": 0}, "on_each_pair's_order": {"agree": 1, "disagree": 0}, "mean_difference": 0.016, "mean_absolute_difference_as_percent_of_the_mean_size": 4.1, "mean_absolute_difference_in_changes_between_members_as_percent_of_their_mean_size": 14.2}, "RPBE against r²SCAN+rVV10": {"on_each_member's_sign": {"agree": 2, "disagree": 0}, "on_each_pair's_order": {"agree": 1, "disagree": 0}, "mean_difference": -0.022, "mean_absolute_difference_as_percent_of_the_mean_size": 3.4, "mean_absolute_difference_in_changes_between_members_as_percent_of_their_mean_size": 8.9}}}, {"quantity": "Ehrlich–Schwoebel barrier, by a hop, in eV", "methods_and_checks": ["Plane-wave PAW in the DFT code. Sites and paths were searched on a learned potential that was corrected to each member's first method, and were converged in every semilocal one, while any hybrid's values are single points. The steps lie only four to six rows apart, and wider terraces weren't tried. That, the slab's thinness and its k-mesh can each move a small value by a large part of itself. An Ehrlich–Schwoebel barrier is the descent's saddle less that of the terrace's hop. Against 5 measured barriers along steps, r²SCAN+rVV10's median error is 35% (0.27 eV), and against 10 measured Ehrlich–Schwoebel barriers it is 0.15 eV (120% of their mean size), with 0.68 eV the worst. PBEsol's are 39% and 136%, and RPBE's 30% and 98%. Always guessing the median measured value would err by 18% and 0.05 eV (44%), so both miss our marks. It was noticed afterwards that one measured descent probably counts from a trap at the step's brink. Counted so, r²SCAN+rVV10's median error falls to 0.10 eV (85%), which still misses. Real steps have kinks, at which descent can be easier."], "members": [{"member": "a B step (with a triangular microfacet) of Re(0001)", "r²SCAN+rVV10": 1.3, "PBEsol": 1.322, "RPBE": 1.152}, {"member": "an A step (with a square microfacet) of Re(0001)", "r²SCAN+rVV10": 1.074, "PBEsol": 1.052}]}, {"quantity": "Ehrlich–Schwoebel barrier, by exchange, in eV", "methods_and_checks": ["Plane-wave PAW in the DFT code. Sites and paths were searched on a learned potential that was corrected to each member's first method, and were converged in every semilocal one, while any hybrid's values are single points. The steps lie only four to six rows apart, and wider terraces weren't tried. That, the slab's thinness and its k-mesh can each move a small value by a large part of itself. An Ehrlich–Schwoebel barrier is the descent's saddle less that of the terrace's hop. Against 5 measured barriers along steps, r²SCAN+rVV10's median error is 35% (0.27 eV), and against 10 measured Ehrlich–Schwoebel barriers it is 0.15 eV (120% of their mean size), with 0.68 eV the worst. PBEsol's are 39% and 136%, and RPBE's 30% and 98%. Always guessing the median measured value would err by 18% and 0.05 eV (44%), so both miss our marks. It was noticed afterwards that one measured descent probably counts from a trap at the step's brink. Counted so, r²SCAN+rVV10's median error falls to 0.10 eV (85%), which still misses. Real steps have kinks, at which descent can be easier."], "members": [{"member": "a B step (with a triangular microfacet) of Re(0001)", "r²SCAN+rVV10": 0.512, "PBEsol": 0.489, "RPBE": 0.498}, {"member": "an A step (with a square microfacet) of Re(0001)", "r²SCAN+rVV10": 0.316, "PBEsol": 0.27}]}, {"quantity": "energy at the step's foot, from the terrace, in eV", "methods_and_checks": ["Plane-wave PAW in the DFT code. Sites and paths were searched on a learned potential that was corrected to each member's first method, and were converged in every semilocal one, while any hybrid's values are single points. The steps lie only four to six rows apart, and wider terraces weren't tried. That, the slab's thinness and its k-mesh can each move a small value by a large part of itself. It is negative where the step's foot binds the adatom more strongly than the terrace does. It wasn't checked against measurements."], "members": [{"member": "a B step (with a triangular microfacet) of Re(0001)", "r²SCAN+rVV10": -0.979, "PBEsol": -0.985, "RPBE": -0.77}, {"member": "an A step (with a square microfacet) of Re(0001)"}]}, {"quantity": "adsorption energy at the step's foot, in eV", "methods_and_checks": ["Plane-wave PAW in the DFT code. Sites and paths were searched on a learned potential that was corrected to each member's first method, and were converged in every semilocal one, while any hybrid's values are single points. The steps lie only four to six rows apart, and wider terraces weren't tried. That, the slab's thinness and its k-mesh can each move a small value by a large part of itself. An adsorption energy is from the clean slab and the free atom, and is negative where the atom binds. Against 26 measured adsorption energies of metal atoms, nearly all on metals, r²SCAN+rVV10's median error is 26% (0.53 eV; always guessing the measured median gives 15%), and it binds too strongly in 21. That misses our mark of 10%."], "members": [{"member": "a B step (with a triangular microfacet) of Re(0001)", "r²SCAN+rVV10": -7.439, "PBEsol": -8.282, "RPBE": -6.798}, {"member": "an A step (with a square microfacet) of Re(0001)", "r²SCAN+rVV10": -7.885, "PBEsol": -8.72, "RPBE": -7.255}], "agreement": {"margin": 0.02, "all methods": {"on_each_member's_sign": {"agree": 2, "disagree": 0}, "on_each_pair's_order": {"agree": 1, "disagree": 0}}, "PBEsol against r²SCAN+rVV10": {"on_each_member's_sign": {"agree": 2, "disagree": 0}, "on_each_pair's_order": {"agree": 1, "disagree": 0}, "mean_difference": -0.839, "mean_absolute_difference_as_percent_of_the_mean_size": 11.0, "mean_absolute_difference_in_changes_between_members_as_percent_of_their_mean_size": 1.8}, "RPBE against r²SCAN+rVV10": {"on_each_member's_sign": {"agree": 2, "disagree": 0}, "on_each_pair's_order": {"agree": 1, "disagree": 0}, "mean_difference": 0.635, "mean_absolute_difference_as_percent_of_the_mean_size": 8.3, "mean_absolute_difference_in_changes_between_members_as_percent_of_their_mean_size": 2.5}}}]}